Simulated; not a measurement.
{"series": "Oxygen vacancies in amorphous In–Sn–Zn oxides with Sn:Zn = 1:1", "what_changes": "In's share of the cations, with the O that keeps every cation fully oxidised, and the cells' size and rate of cooling where the members' names differ in them. Size alone can do as much as a cation, since In-rich cells of 60 metal atoms quenched 2 to 3% denser than those of 72. Films of In, Ga and Zn alone, but for In₂O₃ in its smaller cells, were quenched by another version of the learned potential", "about": "These values are gathered from the members' own records, and the series may have further members that aren't given here. A pair of members is compared in the methods that have both. The methods disagree on it if two put it in opposite orders, each by more than any stated margin, and it's otherwise too close to tell if one is within that margin. Signs are counted likewise. A percentage is null where the mean size is within the margin. Agreement between methods doesn't show that they're right.", "quantities": [{"quantity": "the share of sites that aren't at charge +2 with the Fermi level at the conduction edge, before any hop, in %", "methods_and_checks": ["Plane-wave PAW DFT, in periodic amorphous cells of 52 to 72 metal atoms that a learned potential quenched and r²SCAN relaxed. r²SCAN found the structures, and the hybrids are single points there. DD-PBE0 has 1/ε∞ of exact exchange, and HISS is a double range-separated hybrid. \"HSE06, relaxed\" is no single point, but has each structure converged again in HSE06. At each charge DFT relaxed starting structures about the site, and for a full shell that stayed there a learned potential proposed more. The lowest form at the site was taken, which needn't be the lowest in the cell. Where hops were searched, it then settled, step by step, into any lower minimum that it reaches with its electrons kept, either over less than 0.2 eV or, if that minimum is no hop away, by a way no higher than its lowest hop. Values are for the settled form unless they say otherwise. A vacancy lies at that O site of the perfect film which is left over when all O are matched to those by the least movement, so it can move while trapped electrons stay on some of the same metals. An ionised one often settles at another site, and its main level then includes that move. Annealing, which wasn't done, would let an ionised one find lower sites and the glass close up further about it, and so raise its levels. Where no other start held two electrons, some moved metals or an O by 1 to 3 Å to make room for them, and how fast such a form arises is unknown. A formation energy has the Fermi level at the conduction edge, counts O from ½O₂ and H from ½H₂ at rest, and has Kumagai and Oba's correction for a charge's images. A level (q/q′) is the Fermi level at which those charges tie. Levels are counted from the same method's conduction edge in the perfect cell, with its atoms at rest, so a negative one is in the gap and a positive one in the band. A site that traps nothing in r²SCAN counts as a donor in the hybrids too, in which no search was made. A random sample of defects was repeated, across some tens of amorphous oxides of In or Sn with various other cations. From each method's conduction edge, 136 levels lay on average 0.53 eV higher in r²SCAN than in the RPA with G₀W₀'s edge, and 0.38 higher in HSE06 (20 and 14% of G₀W₀'s gap). DD-PBE0's and HISS's differed from the RPA's by 2 and 4% of it (root mean squares), though their gaps are 19 and 23% wider. None of those was a one-electron level, or that of a hydroxyl's own search. Shallow forms may ionise in a larger cell. Nothing that this method gives for defects in this film has been checked against measurements. Against six measured amorphous oxides with Sn or Mg, HSE06's gaps were on average 31% too narrow, and HISS's and DD-PBE0's 12 and 15% off (root mean squares). What follows is of the same method in oxides of In, Ga and Zn alone. We found no measured thermodynamic level or formation energy of this defect in an amorphous film, so those and their trends with composition are unchecked. In crystalline ZnO, each method makes the vacancy deep, with no stable +1 charge, as is observed. Its filled level's depth there was 32% (1.0 eV) less than its absorption peak's energy in HSE06, which misses our bar of 0.8 eV, and 9 to 11% less in DD-PBE0 and HISS. With no bar set, 53 neutral vacancies' filled levels in amorphous InGaZnO₄ were compared with the mean optical depths of states in two sorts of transistor, which were put down to vacancies only by comparison with DFT. On average HSE06's were 17 and 31% too shallow, DD-PBE0's 36 and 13% too deep, and HISS's within 15%. HSE06's gap of amorphous InGaZnO₄ is 21% under measured ones, and DD-PBE0's and HISS's are 8 to 9% over."], "members": [{"member": "Sn:Zn = 1:1, in cells of 155 atoms, cooled at 30 K/ps", "note": "Of 24 sites.", "r²SCAN": 33.0, "HSE06": 58.0, "DD-PBE0": 83.0, "HISS": 88.0}, {"member": "In:Sn:Zn = 1:1:1, in cells of 150 atoms, cooled at 30 K/ps", "note": "Of 24 sites.", "r²SCAN": 8.0, "HSE06": 21.0, "DD-PBE0": 29.0, "HISS": 29.0}, {"member": "In:Sn:Zn = 4:1:1, in cells of 150 atoms, cooled at 30 K/ps", "note": "Of 24 sites.", "r²SCAN": 0.0, "HSE06": 0.0, "DD-PBE0": 9.0, "HISS": 13.0}, {"member": "In₂O₃, in cells of 150 atoms, cooled at 30 K/ps", "note": "Of 24 sites.", "r²SCAN": 0.0, "HSE06": 0.0, "DD-PBE0": 0.0, "HISS": 0.0}], "agreement": {"margin": 14.0, "all methods": {"on_each_member's_sign": {"agree": 1, "disagree": 0, "too_close_to_tell": 3}, "on_each_pair's_order": {"agree": 3, "disagree": 0, "too_close_to_tell": 3}}, "HSE06 against r²SCAN": {"on_each_member's_sign": {"agree": 1, "disagree": 0, "too_close_to_tell": 3}, "on_each_pair's_order": {"agree": 3, "disagree": 0, "too_close_to_tell": 3}, "mean_difference": 9.5, "mean_absolute_difference_as_percent_of_the_mean_size": null, "mean_absolute_difference_in_changes_between_members_as_percent_of_their_mean_size": 82.2}, "DD-PBE0 against r²SCAN": {"on_each_member's_sign": {"agree": 1, "disagree": 0, "too_close_to_tell": 3}, "on_each_pair's_order": {"agree": 3, "disagree": 0, "too_close_to_tell": 3}, "mean_difference": 20.0, "mean_absolute_difference_as_percent_of_the_mean_size": null, "mean_absolute_difference_in_changes_between_members_as_percent_of_their_mean_size": 151.4}, "HISS against r²SCAN": {"on_each_member's_sign": {"agree": 1, "disagree": 0, "too_close_to_tell": 3}, "on_each_pair's_order": {"agree": 3, "disagree": 0, "too_close_to_tell": 3}, "mean_difference": 22.2, "mean_absolute_difference_as_percent_of_the_mean_size": null, "mean_absolute_difference_in_changes_between_members_as_percent_of_their_mean_size": 161.7}}}, {"quantity": "the mean over sites of the level (+2/0) from the conduction edge, in eV", "methods_and_checks": ["Plane-wave PAW DFT, in periodic amorphous cells of 52 to 72 metal atoms that a learned potential quenched and r²SCAN relaxed. r²SCAN found the structures, and the hybrids are single points there. DD-PBE0 has 1/ε∞ of exact exchange, and HISS is a double range-separated hybrid. \"HSE06, relaxed\" is no single point, but has each structure converged again in HSE06. At each charge DFT relaxed starting structures about the site, and for a full shell that stayed there a learned potential proposed more. The lowest form at the site was taken, which needn't be the lowest in the cell. Where hops were searched, it then settled, step by step, into any lower minimum that it reaches with its electrons kept, either over less than 0.2 eV or, if that minimum is no hop away, by a way no higher than its lowest hop. Values are for the settled form unless they say otherwise. A vacancy lies at that O site of the perfect film which is left over when all O are matched to those by the least movement, so it can move while trapped electrons stay on some of the same metals. An ionised one often settles at another site, and its main level then includes that move. Annealing, which wasn't done, would let an ionised one find lower sites and the glass close up further about it, and so raise its levels. Where no other start held two electrons, some moved metals or an O by 1 to 3 Å to make room for them, and how fast such a form arises is unknown. A formation energy has the Fermi level at the conduction edge, counts O from ½O₂ and H from ½H₂ at rest, and has Kumagai and Oba's correction for a charge's images. A level (q/q′) is the Fermi level at which those charges tie. Levels are counted from the same method's conduction edge in the perfect cell, with its atoms at rest, so a negative one is in the gap and a positive one in the band. A site that has no such form, as one that traps nothing, has no value. Two sites of a cell that give the same values, as where they lead to one form, count once. The methods share their sites, so they can agree on a difference that is only the sites' scatter, and the margin is only about one standard error of a difference. A random sample of defects was repeated, across some tens of amorphous oxides of In or Sn with various other cations. From each method's conduction edge, 136 levels lay on average 0.53 eV higher in r²SCAN than in the RPA with G₀W₀'s edge, and 0.38 higher in HSE06 (20 and 14% of G₀W₀'s gap). DD-PBE0's and HISS's differed from the RPA's by 2 and 4% of it (root mean squares), though their gaps are 19 and 23% wider. None of those was a one-electron level, or that of a hydroxyl's own search. Shallow forms may ionise in a larger cell. Nothing that this method gives for defects in this film has been checked against measurements. Against six measured amorphous oxides with Sn or Mg, HSE06's gaps were on average 31% too narrow, and HISS's and DD-PBE0's 12 and 15% off (root mean squares). What follows is of the same method in oxides of In, Ga and Zn alone. We found no measured thermodynamic level or formation energy of this defect in an amorphous film, so those and their trends with composition are unchecked. In crystalline ZnO, each method makes the vacancy deep, with no stable +1 charge, as is observed. Its filled level's depth there was 32% (1.0 eV) less than its absorption peak's energy in HSE06, which misses our bar of 0.8 eV, and 9 to 11% less in DD-PBE0 and HISS. With no bar set, 53 neutral vacancies' filled levels in amorphous InGaZnO₄ were compared with the mean optical depths of states in two sorts of transistor, which were put down to vacancies only by comparison with DFT. On average HSE06's were 17 and 31% too shallow, DD-PBE0's 36 and 13% too deep, and HISS's within 15%. HSE06's gap of amorphous InGaZnO₄ is 21% under measured ones, and DD-PBE0's and HISS's are 8 to 9% over."], "members": [{"member": "Sn:Zn = 1:1, in cells of 155 atoms, cooled at 30 K/ps", "note": "Over 23 of 24 sites, with a standard error of about 0.08. At 3 of those 23 sites it rests on a form that is shallow in r²SCAN, with a filled level over the conduction edge or within 0.3 eV of it, and half or more of such forms ionised in a larger cell of an In–Ga–Zn oxide.", "r²SCAN": 0.18, "HSE06": -0.01, "DD-PBE0": -0.36, "HISS": -0.34, "HSE06, relaxed": -0.06}, {"member": "In:Sn:Zn = 1:1:1, in cells of 150 atoms, cooled at 30 K/ps", "note": "Over 20 of 24 sites, with a standard error of about 0.10. It leaves out the 1 at which r²SCAN traps nothing, and so is probably too deep for the film as a whole. At 8 of those 20 sites it rests on a form that is shallow in r²SCAN, with a filled level over the conduction edge or within 0.3 eV of it, and half or more of such forms ionised in a larger cell of an In–Ga–Zn oxide.", "r²SCAN": 0.57, "HSE06": 0.41, "DD-PBE0": 0.09, "HISS": 0.1, "HSE06, relaxed": 0.36}, {"member": "In:Sn:Zn = 4:1:1, in cells of 150 atoms, cooled at 30 K/ps", "note": "Over 20 of 24 sites, with a standard error of about 0.10. It leaves out the 2 at which r²SCAN traps nothing, which probably lowers it. At 2 of the film's sites the form at charge 0 lies over 1 eV above another trap that its search found, and such sites raise the mean. At 11 of those 20 sites it rests on a form that is shallow in r²SCAN, with a filled level over the conduction edge or within 0.3 eV of it, and half or more of such forms ionised in a larger cell of an In–Ga–Zn oxide.", "r²SCAN": 0.81, "HSE06": 0.67, "DD-PBE0": 0.38, "HISS": 0.39, "HSE06, relaxed": 0.63}, {"member": "In₂O₃, in cells of 150 atoms, cooled at 30 K/ps", "note": "Over 15 of 24 sites, with a standard error of about 0.08. It leaves out the 8 at which r²SCAN traps nothing, and so is probably too deep for the film as a whole. At 11 of those 15 sites it rests on a form that is shallow in r²SCAN, with a filled level over the conduction edge or within 0.3 eV of it, and half or more of such forms ionised in a larger cell of an In–Ga–Zn oxide.", "r²SCAN": 1.08, "HSE06": 0.94, "DD-PBE0": 0.69, "HISS": 0.64, "HSE06, relaxed": 0.91}], "agreement": {"margin": 0.14, "all methods": {"on_each_member's_sign": {"agree": 2, "disagree": 1, "too_close_to_tell": 1}, "on_each_pair's_order": {"agree": 6, "disagree": 0}}, "HSE06 against r²SCAN": {"on_each_member's_sign": {"agree": 3, "disagree": 0, "too_close_to_tell": 1}, "on_each_pair's_order": {"agree": 6, "disagree": 0}, "mean_difference": -0.158, "mean_absolute_difference_as_percent_of_the_mean_size": 23.9, "mean_absolute_difference_in_changes_between_members_as_percent_of_their_mean_size": 5.8}, "DD-PBE0 against r²SCAN": {"on_each_member's_sign": {"agree": 2, "disagree": 1, "too_close_to_tell": 1}, "on_each_pair's_order": {"agree": 6, "disagree": 0}, "mean_difference": -0.46, "mean_absolute_difference_as_percent_of_the_mean_size": 69.7, "mean_absolute_difference_in_changes_between_members_as_percent_of_their_mean_size": 17.0}, "HISS against r²SCAN": {"on_each_member's_sign": {"agree": 2, "disagree": 1, "too_close_to_tell": 1}, "on_each_pair's_order": {"agree": 6, "disagree": 0}, "mean_difference": -0.463, "mean_absolute_difference_as_percent_of_the_mean_size": 70.1, "mean_absolute_difference_in_changes_between_members_as_percent_of_their_mean_size": 11.2}, "HSE06, relaxed against r²SCAN": {"on_each_member's_sign": {"agree": 3, "disagree": 0, "too_close_to_tell": 1}, "on_each_pair's_order": {"agree": 6, "disagree": 0}, "mean_difference": -0.2, "mean_absolute_difference_as_percent_of_the_mean_size": 30.3, "mean_absolute_difference_in_changes_between_members_as_percent_of_their_mean_size": 8.2}}}, {"quantity": "the mean over sites of the level (+2/0) from the conduction edge once each charge has made the most downhill of its lowest few hops, if any, in eV", "methods_and_checks": ["Plane-wave PAW DFT, in periodic amorphous cells of 52 to 72 metal atoms that a learned potential quenched and r²SCAN relaxed. r²SCAN found the structures, and the hybrids are single points there. DD-PBE0 has 1/ε∞ of exact exchange, and HISS is a double range-separated hybrid. \"HSE06, relaxed\" is no single point, but has each structure converged again in HSE06. At each charge DFT relaxed starting structures about the site, and for a full shell that stayed there a learned potential proposed more. The lowest form at the site was taken, which needn't be the lowest in the cell. Where hops were searched, it then settled, step by step, into any lower minimum that it reaches with its electrons kept, either over less than 0.2 eV or, if that minimum is no hop away, by a way no higher than its lowest hop. Values are for the settled form unless they say otherwise. A vacancy lies at that O site of the perfect film which is left over when all O are matched to those by the least movement, so it can move while trapped electrons stay on some of the same metals. An ionised one often settles at another site, and its main level then includes that move. Annealing, which wasn't done, would let an ionised one find lower sites and the glass close up further about it, and so raise its levels. Where no other start held two electrons, some moved metals or an O by 1 to 3 Å to make room for them, and how fast such a form arises is unknown. A formation energy has the Fermi level at the conduction edge, counts O from ½O₂ and H from ½H₂ at rest, and has Kumagai and Oba's correction for a charge's images. A level (q/q′) is the Fermi level at which those charges tie. Levels are counted from the same method's conduction edge in the perfect cell, with its atoms at rest, so a negative one is in the gap and a positive one in the band. A site that has no such form, as one that traps nothing, has no value. Two sites of a cell that give the same values, as where they lead to one form, count once. The methods share their sites, so they can agree on a difference that is only the sites' scatter, and the margin is only about one standard error of a difference. A random sample of defects was repeated, across some tens of amorphous oxides of In or Sn with various other cations. From each method's conduction edge, 136 levels lay on average 0.53 eV higher in r²SCAN than in the RPA with G₀W₀'s edge, and 0.38 higher in HSE06 (20 and 14% of G₀W₀'s gap). DD-PBE0's and HISS's differed from the RPA's by 2 and 4% of it (root mean squares), though their gaps are 19 and 23% wider. None of those was a one-electron level, or that of a hydroxyl's own search. Shallow forms may ionise in a larger cell. Nothing that this method gives for defects in this film has been checked against measurements. Against six measured amorphous oxides with Sn or Mg, HSE06's gaps were on average 31% too narrow, and HISS's and DD-PBE0's 12 and 15% off (root mean squares). What follows is of the same method in oxides of In, Ga and Zn alone. We found no measured thermodynamic level or formation energy of this defect in an amorphous film, so those and their trends with composition are unchecked. In crystalline ZnO, each method makes the vacancy deep, with no stable +1 charge, as is observed. Its filled level's depth there was 32% (1.0 eV) less than its absorption peak's energy in HSE06, which misses our bar of 0.8 eV, and 9 to 11% less in DD-PBE0 and HISS. With no bar set, 53 neutral vacancies' filled levels in amorphous InGaZnO₄ were compared with the mean optical depths of states in two sorts of transistor, which were put down to vacancies only by comparison with DFT. On average HSE06's were 17 and 31% too shallow, DD-PBE0's 36 and 13% too deep, and HISS's within 15%. HSE06's gap of amorphous InGaZnO₄ is 21% under measured ones, and DD-PBE0's and HISS's are 8 to 9% over."], "members": [{"member": "Sn:Zn = 1:1, in cells of 155 atoms, cooled at 30 K/ps", "note": "Over 21 of 24 sites, with a standard error of about 0.07. At 3 of those 21 sites it rests on a form that is shallow in r²SCAN, with a filled level over the conduction edge or within 0.3 eV of it, and half or more of such forms ionised in a larger cell of an In–Ga–Zn oxide.", "r²SCAN": 0.41, "HSE06": 0.24, "DD-PBE0": -0.11, "HISS": -0.08, "HSE06, relaxed": 0.19}, {"member": "In:Sn:Zn = 1:1:1, in cells of 150 atoms, cooled at 30 K/ps", "note": "Over 21 of 24 sites, with a standard error of about 0.08. It leaves out the 1 at which r²SCAN traps nothing, and so is probably too deep for the film as a whole. At 9 of those 21 sites it rests on a form that is shallow in r²SCAN, with a filled level over the conduction edge or within 0.3 eV of it, and half or more of such forms ionised in a larger cell of an In–Ga–Zn oxide.", "r²SCAN": 0.71, "HSE06": 0.54, "DD-PBE0": 0.22, "HISS": 0.22, "HSE06, relaxed": 0.5}, {"member": "In:Sn:Zn = 4:1:1, in cells of 150 atoms, cooled at 30 K/ps", "note": "Over 19 of 24 sites, with a standard error of about 0.09. It leaves out the 2 at which r²SCAN traps nothing, which probably lowers it. At 2 of the film's sites the form at charge 0 lies over 1 eV above another trap that its search found, and such sites raise the mean. At 11 of those 19 sites it rests on a form that is shallow in r²SCAN, with a filled level over the conduction edge or within 0.3 eV of it, and half or more of such forms ionised in a larger cell of an In–Ga–Zn oxide.", "r²SCAN": 0.97, "HSE06": 0.84, "DD-PBE0": 0.55, "HISS": 0.57, "HSE06, relaxed": 0.8}, {"member": "In₂O₃, in cells of 150 atoms, cooled at 30 K/ps", "note": "Over 15 of 24 sites, with a standard error of about 0.05. It leaves out the 8 at which r²SCAN traps nothing, and so is probably too deep for the film as a whole. At 11 of those 15 sites it rests on a form that is shallow in r²SCAN, with a filled level over the conduction edge or within 0.3 eV of it, and half or more of such forms ionised in a larger cell of an In–Ga–Zn oxide.", "r²SCAN": 1.19, "HSE06": 1.07, "DD-PBE0": 0.81, "HISS": 0.79, "HSE06, relaxed": 1.03}], "agreement": {"margin": 0.13, "all methods": {"on_each_member's_sign": {"agree": 3, "disagree": 0, "too_close_to_tell": 1}, "on_each_pair's_order": {"agree": 6, "disagree": 0}}, "HSE06 against r²SCAN": {"on_each_member's_sign": {"agree": 4, "disagree": 0}, "on_each_pair's_order": {"agree": 6, "disagree": 0}, "mean_difference": -0.147, "mean_absolute_difference_as_percent_of_the_mean_size": 18.0, "mean_absolute_difference_in_changes_between_members_as_percent_of_their_mean_size": 7.3}, "DD-PBE0 against r²SCAN": {"on_each_member's_sign": {"agree": 3, "disagree": 0, "too_close_to_tell": 1}, "on_each_pair's_order": {"agree": 6, "disagree": 0}, "mean_difference": -0.452, "mean_absolute_difference_as_percent_of_the_mean_size": 55.2, "mean_absolute_difference_in_changes_between_members_as_percent_of_their_mean_size": 18.8}, "HISS against r²SCAN": {"on_each_member's_sign": {"agree": 3, "disagree": 0, "too_close_to_tell": 1}, "on_each_pair's_order": {"agree": 6, "disagree": 0}, "mean_difference": -0.445, "mean_absolute_difference_as_percent_of_the_mean_size": 54.3, "mean_absolute_difference_in_changes_between_members_as_percent_of_their_mean_size": 13.8}, "HSE06, relaxed against r²SCAN": {"on_each_member's_sign": {"agree": 4, "disagree": 0}, "on_each_pair's_order": {"agree": 6, "disagree": 0}, "mean_difference": -0.19, "mean_absolute_difference_as_percent_of_the_mean_size": 23.2, "mean_absolute_difference_in_changes_between_members_as_percent_of_their_mean_size": 8.5}}}, {"quantity": "the mean over sites of the level (+2/0) from the conduction edge with both charges at the chosen site, before any settling elsewhere, in eV", "methods_and_checks": ["Plane-wave PAW DFT, in periodic amorphous cells of 52 to 72 metal atoms that a learned potential quenched and r²SCAN relaxed. r²SCAN found the structures, and the hybrids are single points there. DD-PBE0 has 1/ε∞ of exact exchange, and HISS is a double range-separated hybrid. \"HSE06, relaxed\" is no single point, but has each structure converged again in HSE06. At each charge DFT relaxed starting structures about the site, and for a full shell that stayed there a learned potential proposed more. The lowest form at the site was taken, which needn't be the lowest in the cell. Where hops were searched, it then settled, step by step, into any lower minimum that it reaches with its electrons kept, either over less than 0.2 eV or, if that minimum is no hop away, by a way no higher than its lowest hop. Values are for the settled form unless they say otherwise. A vacancy lies at that O site of the perfect film which is left over when all O are matched to those by the least movement, so it can move while trapped electrons stay on some of the same metals. An ionised one often settles at another site, and its main level then includes that move. Annealing, which wasn't done, would let an ionised one find lower sites and the glass close up further about it, and so raise its levels. Where no other start held two electrons, some moved metals or an O by 1 to 3 Å to make room for them, and how fast such a form arises is unknown. A formation energy has the Fermi level at the conduction edge, counts O from ½O₂ and H from ½H₂ at rest, and has Kumagai and Oba's correction for a charge's images. A level (q/q′) is the Fermi level at which those charges tie. Levels are counted from the same method's conduction edge in the perfect cell, with its atoms at rest, so a negative one is in the gap and a positive one in the band. A site that has no such form, as one that traps nothing, has no value. Two sites of a cell that give the same values, as where they lead to one form, count once. The methods share their sites, so they can agree on a difference that is only the sites' scatter, and the margin is only about one standard error of a difference. A random sample of defects was repeated, across some tens of amorphous oxides of In or Sn with various other cations. From each method's conduction edge, 136 levels lay on average 0.53 eV higher in r²SCAN than in the RPA with G₀W₀'s edge, and 0.38 higher in HSE06 (20 and 14% of G₀W₀'s gap). DD-PBE0's and HISS's differed from the RPA's by 2 and 4% of it (root mean squares), though their gaps are 19 and 23% wider. None of those was a one-electron level, or that of a hydroxyl's own search. Shallow forms may ionise in a larger cell. Nothing that this method gives for defects in this film has been checked against measurements. Against six measured amorphous oxides with Sn or Mg, HSE06's gaps were on average 31% too narrow, and HISS's and DD-PBE0's 12 and 15% off (root mean squares). What follows is of the same method in oxides of In, Ga and Zn alone. We found no measured thermodynamic level or formation energy of this defect in an amorphous film, so those and their trends with composition are unchecked. In crystalline ZnO, each method makes the vacancy deep, with no stable +1 charge, as is observed. Its filled level's depth there was 32% (1.0 eV) less than its absorption peak's energy in HSE06, which misses our bar of 0.8 eV, and 9 to 11% less in DD-PBE0 and HISS. With no bar set, 53 neutral vacancies' filled levels in amorphous InGaZnO₄ were compared with the mean optical depths of states in two sorts of transistor, which were put down to vacancies only by comparison with DFT. On average HSE06's were 17 and 31% too shallow, DD-PBE0's 36 and 13% too deep, and HISS's within 15%. HSE06's gap of amorphous InGaZnO₄ is 21% under measured ones, and DD-PBE0's and HISS's are 8 to 9% over."], "members": [{"member": "Sn:Zn = 1:1, in cells of 155 atoms, cooled at 30 K/ps", "note": "Over 21 of 24 sites, with a standard error of about 0.06. At 3 of those 21 sites it rests on a form that is shallow in r²SCAN, with a filled level over the conduction edge or within 0.3 eV of it, and half or more of such forms ionised in a larger cell of an In–Ga–Zn oxide.", "r²SCAN": 0.03, "HSE06": -0.16, "DD-PBE0": -0.51, "HISS": -0.5, "HSE06, relaxed": -0.21}, {"member": "In:Sn:Zn = 1:1:1, in cells of 150 atoms, cooled at 30 K/ps", "note": "Over 20 of 24 sites, with a standard error of about 0.07. It leaves out the 1 at which r²SCAN traps nothing, and so is probably too deep for the film as a whole. At 9 of those 20 sites it rests on a form that is shallow in r²SCAN, with a filled level over the conduction edge or within 0.3 eV of it, and half or more of such forms ionised in a larger cell of an In–Ga–Zn oxide.", "r²SCAN": 0.27, "HSE06": 0.1, "DD-PBE0": -0.22, "HISS": -0.21, "HSE06, relaxed": 0.06}, {"member": "In:Sn:Zn = 4:1:1, in cells of 150 atoms, cooled at 30 K/ps", "note": "Over 15 of 24 sites, with a standard error of about 0.08. It leaves out the 2 at which r²SCAN traps nothing, which probably lowers it. At 2 of the film's sites the form at charge 0 lies over 1 eV above another trap that its search found, and such sites raise the mean. At 9 of those 15 sites it rests on a form that is shallow in r²SCAN, with a filled level over the conduction edge or within 0.3 eV of it, and half or more of such forms ionised in a larger cell of an In–Ga–Zn oxide.", "r²SCAN": 0.44, "HSE06": 0.3, "DD-PBE0": 0.0, "HISS": -0.01, "HSE06, relaxed": 0.26}, {"member": "In₂O₃, in cells of 150 atoms, cooled at 30 K/ps", "note": "Over 11 of 24 sites, with a standard error of about 0.07. It leaves out the 8 at which r²SCAN traps nothing, and so is probably too deep for the film as a whole. At 9 of those 11 sites it rests on a form that is shallow in r²SCAN, with a filled level over the conduction edge or within 0.3 eV of it, and half or more of such forms ionised in a larger cell of an In–Ga–Zn oxide.", "r²SCAN": 0.83, "HSE06": 0.7, "DD-PBE0": 0.44, "HISS": 0.4, "HSE06, relaxed": 0.66}], "agreement": {"margin": 0.12, "all methods": {"on_each_member's_sign": {"agree": 1, "disagree": 1, "too_close_to_tell": 2}, "on_each_pair's_order": {"agree": 6, "disagree": 0}}, "HSE06 against r²SCAN": {"on_each_member's_sign": {"agree": 2, "disagree": 0, "too_close_to_tell": 2}, "on_each_pair's_order": {"agree": 6, "disagree": 0}, "mean_difference": -0.158, "mean_absolute_difference_as_percent_of_the_mean_size": 40.1, "mean_absolute_difference_in_changes_between_members_as_percent_of_their_mean_size": 8.2}, "DD-PBE0 against r²SCAN": {"on_each_member's_sign": {"agree": 1, "disagree": 1, "too_close_to_tell": 2}, "on_each_pair's_order": {"agree": 6, "disagree": 0}, "mean_difference": -0.465, "mean_absolute_difference_as_percent_of_the_mean_size": 118.5, "mean_absolute_difference_in_changes_between_members_as_percent_of_their_mean_size": 19.5}, "HISS against r²SCAN": {"on_each_member's_sign": {"agree": 1, "disagree": 1, "too_close_to_tell": 2}, "on_each_pair's_order": {"agree": 6, "disagree": 0}, "mean_difference": -0.472, "mean_absolute_difference_as_percent_of_the_mean_size": 120.4, "mean_absolute_difference_in_changes_between_members_as_percent_of_their_mean_size": 12.8}, "HSE06, relaxed against r²SCAN": {"on_each_member's_sign": {"agree": 2, "disagree": 0, "too_close_to_tell": 2}, "on_each_pair's_order": {"agree": 6, "disagree": 0}, "mean_difference": -0.2, "mean_absolute_difference_as_percent_of_the_mean_size": 51.0, "mean_absolute_difference_in_changes_between_members_as_percent_of_their_mean_size": 9.3}}}, {"quantity": "the mean over sites of the formation energy at charge +2, in eV", "methods_and_checks": ["Plane-wave PAW DFT, in periodic amorphous cells of 52 to 72 metal atoms that a learned potential quenched and r²SCAN relaxed. r²SCAN found the structures, and the hybrids are single points there. DD-PBE0 has 1/ε∞ of exact exchange, and HISS is a double range-separated hybrid. \"HSE06, relaxed\" is no single point, but has each structure converged again in HSE06. At each charge DFT relaxed starting structures about the site, and for a full shell that stayed there a learned potential proposed more. The lowest form at the site was taken, which needn't be the lowest in the cell. Where hops were searched, it then settled, step by step, into any lower minimum that it reaches with its electrons kept, either over less than 0.2 eV or, if that minimum is no hop away, by a way no higher than its lowest hop. Values are for the settled form unless they say otherwise. A vacancy lies at that O site of the perfect film which is left over when all O are matched to those by the least movement, so it can move while trapped electrons stay on some of the same metals. An ionised one often settles at another site, and its main level then includes that move. Annealing, which wasn't done, would let an ionised one find lower sites and the glass close up further about it, and so raise its levels. Where no other start held two electrons, some moved metals or an O by 1 to 3 Å to make room for them, and how fast such a form arises is unknown. A formation energy has the Fermi level at the conduction edge, counts O from ½O₂ and H from ½H₂ at rest, and has Kumagai and Oba's correction for a charge's images. A level (q/q′) is the Fermi level at which those charges tie. Levels are counted from the same method's conduction edge in the perfect cell, with its atoms at rest, so a negative one is in the gap and a positive one in the band. A site that has no such form, as one that traps nothing, has no value. Two sites of a cell that give the same values, as where they lead to one form, count once. The methods share their sites, so they can agree on a difference that is only the sites' scatter, and the margin is only about one standard error of a difference. A random sample of defects was repeated, across some tens of amorphous oxides of In or Sn with various other cations. From each method's conduction edge, 136 levels lay on average 0.53 eV higher in r²SCAN than in the RPA with G₀W₀'s edge, and 0.38 higher in HSE06 (20 and 14% of G₀W₀'s gap). DD-PBE0's and HISS's differed from the RPA's by 2 and 4% of it (root mean squares), though their gaps are 19 and 23% wider. None of those was a one-electron level, or that of a hydroxyl's own search. Shallow forms may ionise in a larger cell. Nothing that this method gives for defects in this film has been checked against measurements. Against six measured amorphous oxides with Sn or Mg, HSE06's gaps were on average 31% too narrow, and HISS's and DD-PBE0's 12 and 15% off (root mean squares). What follows is of the same method in oxides of In, Ga and Zn alone. We found no measured thermodynamic level or formation energy of this defect in an amorphous film, so those and their trends with composition are unchecked. In crystalline ZnO, each method makes the vacancy deep, with no stable +1 charge, as is observed. Its filled level's depth there was 32% (1.0 eV) less than its absorption peak's energy in HSE06, which misses our bar of 0.8 eV, and 9 to 11% less in DD-PBE0 and HISS. With no bar set, 53 neutral vacancies' filled levels in amorphous InGaZnO₄ were compared with the mean optical depths of states in two sorts of transistor, which were put down to vacancies only by comparison with DFT. On average HSE06's were 17 and 31% too shallow, DD-PBE0's 36 and 13% too deep, and HISS's within 15%. HSE06's gap of amorphous InGaZnO₄ is 21% under measured ones, and DD-PBE0's and HISS's are 8 to 9% over."], "members": [{"member": "Sn:Zn = 1:1, in cells of 155 atoms, cooled at 30 K/ps", "note": "Over 23 of 24 sites, with a standard error of about 0.15.", "r²SCAN": 2.95, "HSE06": 3.14, "DD-PBE0": 3.88, "HISS": 4.24, "HSE06, relaxed": 3.23}, {"member": "In:Sn:Zn = 1:1:1, in cells of 150 atoms, cooled at 30 K/ps", "note": "Over 22 of 24 sites, with a standard error of about 0.17.", "r²SCAN": 2.31, "HSE06": 2.43, "DD-PBE0": 3.11, "HISS": 3.51, "HSE06, relaxed": 2.51}, {"member": "In:Sn:Zn = 4:1:1, in cells of 150 atoms, cooled at 30 K/ps", "note": "Over 24 of 24 sites, with a standard error of about 0.13.", "r²SCAN": 1.78, "HSE06": 1.83, "DD-PBE0": 2.43, "HISS": 2.88, "HSE06, relaxed": 1.9}, {"member": "In₂O₃, in cells of 150 atoms, cooled at 30 K/ps", "note": "Over 21 of 24 sites, with a standard error of about 0.10.", "r²SCAN": 1.26, "HSE06": 1.28, "DD-PBE0": 1.8, "HISS": 2.36, "HSE06, relaxed": 1.33}], "agreement": {"margin": 0.25, "all methods": {"on_each_member's_sign": {"agree": 4, "disagree": 0}, "on_each_pair's_order": {"agree": 6, "disagree": 0}}, "HSE06 against r²SCAN": {"on_each_member's_sign": {"agree": 4, "disagree": 0}, "on_each_pair's_order": {"agree": 6, "disagree": 0}, "mean_difference": 0.095, "mean_absolute_difference_as_percent_of_the_mean_size": 4.6, "mean_absolute_difference_in_changes_between_members_as_percent_of_their_mean_size": 10.4}, "DD-PBE0 against r²SCAN": {"on_each_member's_sign": {"agree": 4, "disagree": 0}, "on_each_pair's_order": {"agree": 6, "disagree": 0}, "mean_difference": 0.73, "mean_absolute_difference_as_percent_of_the_mean_size": 35.2, "mean_absolute_difference_in_changes_between_members_as_percent_of_their_mean_size": 23.6}, "HISS against r²SCAN": {"on_each_member's_sign": {"agree": 4, "disagree": 0}, "on_each_pair's_order": {"agree": 6, "disagree": 0}, "mean_difference": 1.17, "mean_absolute_difference_as_percent_of_the_mean_size": 56.5, "mean_absolute_difference_in_changes_between_members_as_percent_of_their_mean_size": 12.0}, "HSE06, relaxed against r²SCAN": {"on_each_member's_sign": {"agree": 4, "disagree": 0}, "on_each_pair's_order": {"agree": 6, "disagree": 0}, "mean_difference": 0.167, "mean_absolute_difference_as_percent_of_the_mean_size": 8.1, "mean_absolute_difference_in_changes_between_members_as_percent_of_their_mean_size": 12.7}}}, {"quantity": "the mean over sites of the formation energy at charge 0, in eV", "methods_and_checks": ["Plane-wave PAW DFT, in periodic amorphous cells of 52 to 72 metal atoms that a learned potential quenched and r²SCAN relaxed. r²SCAN found the structures, and the hybrids are single points there. DD-PBE0 has 1/ε∞ of exact exchange, and HISS is a double range-separated hybrid. \"HSE06, relaxed\" is no single point, but has each structure converged again in HSE06. At each charge DFT relaxed starting structures about the site, and for a full shell that stayed there a learned potential proposed more. The lowest form at the site was taken, which needn't be the lowest in the cell. Where hops were searched, it then settled, step by step, into any lower minimum that it reaches with its electrons kept, either over less than 0.2 eV or, if that minimum is no hop away, by a way no higher than its lowest hop. Values are for the settled form unless they say otherwise. A vacancy lies at that O site of the perfect film which is left over when all O are matched to those by the least movement, so it can move while trapped electrons stay on some of the same metals. An ionised one often settles at another site, and its main level then includes that move. Annealing, which wasn't done, would let an ionised one find lower sites and the glass close up further about it, and so raise its levels. Where no other start held two electrons, some moved metals or an O by 1 to 3 Å to make room for them, and how fast such a form arises is unknown. A formation energy has the Fermi level at the conduction edge, counts O from ½O₂ and H from ½H₂ at rest, and has Kumagai and Oba's correction for a charge's images. A level (q/q′) is the Fermi level at which those charges tie. Levels are counted from the same method's conduction edge in the perfect cell, with its atoms at rest, so a negative one is in the gap and a positive one in the band. A site that has no such form, as one that traps nothing, has no value. Two sites of a cell that give the same values, as where they lead to one form, count once. The methods share their sites, so they can agree on a difference that is only the sites' scatter, and the margin is only about one standard error of a difference. A random sample of defects was repeated, across some tens of amorphous oxides of In or Sn with various other cations. From each method's conduction edge, 136 levels lay on average 0.53 eV higher in r²SCAN than in the RPA with G₀W₀'s edge, and 0.38 higher in HSE06 (20 and 14% of G₀W₀'s gap). DD-PBE0's and HISS's differed from the RPA's by 2 and 4% of it (root mean squares), though their gaps are 19 and 23% wider. None of those was a one-electron level, or that of a hydroxyl's own search. Shallow forms may ionise in a larger cell. Nothing that this method gives for defects in this film has been checked against measurements. Against six measured amorphous oxides with Sn or Mg, HSE06's gaps were on average 31% too narrow, and HISS's and DD-PBE0's 12 and 15% off (root mean squares). What follows is of the same method in oxides of In, Ga and Zn alone. We found no measured thermodynamic level or formation energy of this defect in an amorphous film, so those and their trends with composition are unchecked. In crystalline ZnO, each method makes the vacancy deep, with no stable +1 charge, as is observed. Its filled level's depth there was 32% (1.0 eV) less than its absorption peak's energy in HSE06, which misses our bar of 0.8 eV, and 9 to 11% less in DD-PBE0 and HISS. With no bar set, 53 neutral vacancies' filled levels in amorphous InGaZnO₄ were compared with the mean optical depths of states in two sorts of transistor, which were put down to vacancies only by comparison with DFT. On average HSE06's were 17 and 31% too shallow, DD-PBE0's 36 and 13% too deep, and HISS's within 15%. HSE06's gap of amorphous InGaZnO₄ is 21% under measured ones, and DD-PBE0's and HISS's are 8 to 9% over."], "members": [{"member": "Sn:Zn = 1:1, in cells of 155 atoms, cooled at 30 K/ps", "note": "Over 24 of 24 sites, with a standard error of about 0.10. At 3 of those 24 sites it rests on a form that is shallow in r²SCAN, with a filled level over the conduction edge or within 0.3 eV of it, and half or more of such forms ionised in a larger cell of an In–Ga–Zn oxide.", "r²SCAN": 3.31, "HSE06": 3.12, "DD-PBE0": 3.16, "HISS": 3.54, "HSE06, relaxed": 3.11}, {"member": "In:Sn:Zn = 1:1:1, in cells of 150 atoms, cooled at 30 K/ps", "note": "Over 22 of 24 sites, with a standard error of about 0.09. At 10 of those 22 sites it rests on a form that is shallow in r²SCAN, with a filled level over the conduction edge or within 0.3 eV of it, and half or more of such forms ionised in a larger cell of an In–Ga–Zn oxide.", "r²SCAN": 3.54, "HSE06": 3.35, "DD-PBE0": 3.39, "HISS": 3.84, "HSE06, relaxed": 3.34}, {"member": "In:Sn:Zn = 4:1:1, in cells of 150 atoms, cooled at 30 K/ps", "note": "Over 20 of 24 sites, with a standard error of about 0.13. At 2 of the film's sites the form at charge 0 lies over 1 eV above another trap that its search found, and such sites raise the mean. At 11 of those 20 sites it rests on a form that is shallow in r²SCAN, with a filled level over the conduction edge or within 0.3 eV of it, and half or more of such forms ionised in a larger cell of an In–Ga–Zn oxide.", "r²SCAN": 3.41, "HSE06": 3.21, "DD-PBE0": 3.23, "HISS": 3.7, "HSE06, relaxed": 3.19}, {"member": "In₂O₃, in cells of 150 atoms, cooled at 30 K/ps", "note": "Over 16 of 24 sites, with a standard error of about 0.07. At 12 of those 16 sites it rests on a form that is shallow in r²SCAN, with a filled level over the conduction edge or within 0.3 eV of it, and half or more of such forms ionised in a larger cell of an In–Ga–Zn oxide.", "r²SCAN": 3.31, "HSE06": 3.04, "DD-PBE0": 3.05, "HISS": 3.5, "HSE06, relaxed": 3.03}], "agreement": {"margin": 0.18, "all methods": {"on_each_member's_sign": {"agree": 4, "disagree": 0}, "on_each_pair's_order": {"agree": 2, "disagree": 0, "too_close_to_tell": 4}}, "HSE06 against r²SCAN": {"on_each_member's_sign": {"agree": 4, "disagree": 0}, "on_each_pair's_order": {"agree": 2, "disagree": 0, "too_close_to_tell": 4}, "mean_difference": -0.213, "mean_absolute_difference_as_percent_of_the_mean_size": 6.3, "mean_absolute_difference_in_changes_between_members_as_percent_of_their_mean_size": null}, "DD-PBE0 against r²SCAN": {"on_each_member's_sign": {"agree": 4, "disagree": 0}, "on_each_pair's_order": {"agree": 2, "disagree": 0, "too_close_to_tell": 4}, "mean_difference": -0.185, "mean_absolute_difference_as_percent_of_the_mean_size": 5.5, "mean_absolute_difference_in_changes_between_members_as_percent_of_their_mean_size": null}, "HISS against r²SCAN": {"on_each_member's_sign": {"agree": 4, "disagree": 0}, "on_each_pair's_order": {"agree": 2, "disagree": 0, "too_close_to_tell": 4}, "mean_difference": 0.252, "mean_absolute_difference_as_percent_of_the_mean_size": 7.4, "mean_absolute_difference_in_changes_between_members_as_percent_of_their_mean_size": null}, "HSE06, relaxed against r²SCAN": {"on_each_member's_sign": {"agree": 4, "disagree": 0}, "on_each_pair's_order": {"agree": 2, "disagree": 0, "too_close_to_tell": 4}, "mean_difference": -0.225, "mean_absolute_difference_as_percent_of_the_mean_size": 6.6, "mean_absolute_difference_in_changes_between_members_as_percent_of_their_mean_size": null}}}, {"quantity": "the mean over sites of the trapped electrons' Kohn–Sham level, where it's the highest filled one, at charge 0, from the conduction edge, in eV", "methods_and_checks": ["Plane-wave PAW DFT, in periodic amorphous cells of 52 to 72 metal atoms that a learned potential quenched and r²SCAN relaxed. r²SCAN found the structures, and the hybrids are single points there. DD-PBE0 has 1/ε∞ of exact exchange, and HISS is a double range-separated hybrid. \"HSE06, relaxed\" is no single point, but has each structure converged again in HSE06. At each charge DFT relaxed starting structures about the site, and for a full shell that stayed there a learned potential proposed more. The lowest form at the site was taken, which needn't be the lowest in the cell. Where hops were searched, it then settled, step by step, into any lower minimum that it reaches with its electrons kept, either over less than 0.2 eV or, if that minimum is no hop away, by a way no higher than its lowest hop. Values are for the settled form unless they say otherwise. A vacancy lies at that O site of the perfect film which is left over when all O are matched to those by the least movement, so it can move while trapped electrons stay on some of the same metals. An ionised one often settles at another site, and its main level then includes that move. Annealing, which wasn't done, would let an ionised one find lower sites and the glass close up further about it, and so raise its levels. Where no other start held two electrons, some moved metals or an O by 1 to 3 Å to make room for them, and how fast such a form arises is unknown. A formation energy has the Fermi level at the conduction edge, counts O from ½O₂ and H from ½H₂ at rest, and has Kumagai and Oba's correction for a charge's images. A level (q/q′) is the Fermi level at which those charges tie. Levels are counted from the same method's conduction edge in the perfect cell, with its atoms at rest, so a negative one is in the gap and a positive one in the band. A site that has no such form, as one that traps nothing, has no value. Two sites of a cell that give the same values, as where they lead to one form, count once. The methods share their sites, so they can agree on a difference that is only the sites' scatter, and the margin is only about one standard error of a difference. A random sample of defects was repeated, across some tens of amorphous oxides of In or Sn with various other cations. From each method's conduction edge, 136 levels lay on average 0.53 eV higher in r²SCAN than in the RPA with G₀W₀'s edge, and 0.38 higher in HSE06 (20 and 14% of G₀W₀'s gap). DD-PBE0's and HISS's differed from the RPA's by 2 and 4% of it (root mean squares), though their gaps are 19 and 23% wider. None of those was a one-electron level, or that of a hydroxyl's own search. Shallow forms may ionise in a larger cell. Nothing that this method gives for defects in this film has been checked against measurements. Against six measured amorphous oxides with Sn or Mg, HSE06's gaps were on average 31% too narrow, and HISS's and DD-PBE0's 12 and 15% off (root mean squares). What follows is of the same method in oxides of In, Ga and Zn alone. We found no measured thermodynamic level or formation energy of this defect in an amorphous film, so those and their trends with composition are unchecked. In crystalline ZnO, each method makes the vacancy deep, with no stable +1 charge, as is observed. Its filled level's depth there was 32% (1.0 eV) less than its absorption peak's energy in HSE06, which misses our bar of 0.8 eV, and 9 to 11% less in DD-PBE0 and HISS. With no bar set, 53 neutral vacancies' filled levels in amorphous InGaZnO₄ were compared with the mean optical depths of states in two sorts of transistor, which were put down to vacancies only by comparison with DFT. On average HSE06's were 17 and 31% too shallow, DD-PBE0's 36 and 13% too deep, and HISS's within 15%. HSE06's gap of amorphous InGaZnO₄ is 21% under measured ones, and DD-PBE0's and HISS's are 8 to 9% over."], "members": [{"member": "Sn:Zn = 1:1, in cells of 155 atoms, cooled at 30 K/ps", "note": "Over 22 of 24 sites, with a standard error of about 0.10. It leaves out any site whose level is buried in the valence band in one of these methods, and so may be too shallow. At 3 of those 22 sites it rests on a form that is shallow in r²SCAN, with a filled level over the conduction edge or within 0.3 eV of it, and half or more of such forms ionised in a larger cell of an In–Ga–Zn oxide.", "r²SCAN": -0.69, "HSE06": -1.29, "DD-PBE0": -2.04, "HISS": -1.83, "HSE06, relaxed": -1.38}, {"member": "In:Sn:Zn = 1:1:1, in cells of 150 atoms, cooled at 30 K/ps", "note": "Over 22 of 24 sites, with a standard error of about 0.07. It leaves out any site whose level is buried in the valence band in one of these methods, and so may be too shallow. At 10 of those 22 sites it rests on a form that is shallow in r²SCAN, with a filled level over the conduction edge or within 0.3 eV of it, and half or more of such forms ionised in a larger cell of an In–Ga–Zn oxide.", "r²SCAN": -0.35, "HSE06": -0.85, "DD-PBE0": -1.53, "HISS": -1.32, "HSE06, relaxed": -0.98}, {"member": "In:Sn:Zn = 4:1:1, in cells of 150 atoms, cooled at 30 K/ps", "note": "Over 19 of 24 sites, with a standard error of about 0.09. It leaves out any site whose level is buried in the valence band in one of these methods, and so may be too shallow. At 11 of those 19 sites it rests on a form that is shallow in r²SCAN, with a filled level over the conduction edge or within 0.3 eV of it, and half or more of such forms ionised in a larger cell of an In–Ga–Zn oxide.", "r²SCAN": -0.3, "HSE06": -0.76, "DD-PBE0": -1.38, "HISS": -1.22, "HSE06, relaxed": -0.92}, {"member": "In₂O₃, in cells of 150 atoms, cooled at 30 K/ps", "note": "Over 16 of 24 sites, with a standard error of about 0.07. It leaves out any site whose level is buried in the valence band in one of these methods, and so may be too shallow. At 12 of those 16 sites it rests on a form that is shallow in r²SCAN, with a filled level over the conduction edge or within 0.3 eV of it, and half or more of such forms ionised in a larger cell of an In–Ga–Zn oxide.", "r²SCAN": -0.16, "HSE06": -0.58, "DD-PBE0": -1.14, "HISS": -1.02, "HSE06, relaxed": -0.76}], "agreement": {"margin": 0.14, "all methods": {"on_each_member's_sign": {"agree": 4, "disagree": 0}, "on_each_pair's_order": {"agree": 4, "disagree": 0, "too_close_to_tell": 2}}, "HSE06 against r²SCAN": {"on_each_member's_sign": {"agree": 4, "disagree": 0}, "on_each_pair's_order": {"agree": 4, "disagree": 0, "too_close_to_tell": 2}, "mean_difference": -0.495, "mean_absolute_difference_as_percent_of_the_mean_size": 132.0, "mean_absolute_difference_in_changes_between_members_as_percent_of_their_mean_size": 35.4}, "DD-PBE0 against r²SCAN": {"on_each_member's_sign": {"agree": 4, "disagree": 0}, "on_each_pair's_order": {"agree": 4, "disagree": 0, "too_close_to_tell": 2}, "mean_difference": -1.15, "mean_absolute_difference_as_percent_of_the_mean_size": 306.0, "mean_absolute_difference_in_changes_between_members_as_percent_of_their_mean_size": 73.8}, "HISS against r²SCAN": {"on_each_member's_sign": {"agree": 4, "disagree": 0}, "on_each_pair's_order": {"agree": 4, "disagree": 0, "too_close_to_tell": 2}, "mean_difference": -0.973, "mean_absolute_difference_as_percent_of_the_mean_size": 259.3, "mean_absolute_difference_in_changes_between_members_as_percent_of_their_mean_size": 54.3}, "HSE06, relaxed against r²SCAN": {"on_each_member's_sign": {"agree": 4, "disagree": 0}, "on_each_pair's_order": {"agree": 4, "disagree": 0, "too_close_to_tell": 2}, "mean_difference": -0.635, "mean_absolute_difference_as_percent_of_the_mean_size": 169.3, "mean_absolute_difference_in_changes_between_members_as_percent_of_their_mean_size": 17.1}}}, {"quantity": "the mean over sites of the barrier of the lowest hop found at charge +2 (the vacancy moves), in eV", "methods_and_checks": ["Plane-wave PAW DFT, in periodic amorphous cells of 52 to 72 metal atoms that a learned potential quenched and r²SCAN relaxed. r²SCAN found the structures, and the hybrids are single points there. DD-PBE0 has 1/ε∞ of exact exchange, and HISS is a double range-separated hybrid. \"HSE06, relaxed\" is no single point, but has each structure converged again in HSE06. At each charge DFT relaxed starting structures about the site, and for a full shell that stayed there a learned potential proposed more. The lowest form at the site was taken, which needn't be the lowest in the cell. Where hops were searched, it then settled, step by step, into any lower minimum that it reaches with its electrons kept, either over less than 0.2 eV or, if that minimum is no hop away, by a way no higher than its lowest hop. Values are for the settled form unless they say otherwise. A vacancy lies at that O site of the perfect film which is left over when all O are matched to those by the least movement, so it can move while trapped electrons stay on some of the same metals. An ionised one often settles at another site, and its main level then includes that move. Annealing, which wasn't done, would let an ionised one find lower sites and the glass close up further about it, and so raise its levels. Where no other start held two electrons, some moved metals or an O by 1 to 3 Å to make room for them, and how fast such a form arises is unknown. A hop moves an O or H by over 1.5 Å to another site, or changes what an H is bonded to. It keeps any trapped electrons at every minimum and saddle on its way, and in r²SCAN has a barrier back of at least 0.15 eV. Its barrier is r²SCAN's highest saddle over the start, with no zero-point energy or correction for images. Where it has several, those within 0.1 eV of that one were tested too, and some lower ones, as where its prefactor is large. Its rate adds the waiting time over any of them that lengthens the wait by a quarter or more in some method. An untested one may still be the slowest. A rate is along that one way, and counts no time in any minimum but the start. A hop's end may fall further. A single hop may be undone, so these aren't the activation energies of diffusion. A hop is a site's lowest of its sort in r²SCAN, even where the defect would sooner ionise. A site has no value where none of that sort was converged, and may have none where its search suggests a lower one, so those that have one needn't be typical. Nor has it one in a method in which the hop is shallow, with a filled level at its start or a counted saddle over the conduction edge or within 0.3 eV of it. Two sites of a cell that give the same values, as where they lead to one form, count once. The methods share their sites, so they can agree on a difference that is only the sites' scatter, and the margin is only about one standard error of a difference. A random sample of defects was repeated, across some tens of amorphous oxides of In or Sn with various other cations. Against the RPA at the same structures, 227 barriers differed by 14% of their mean in r²SCAN, 8% in HSE06, 7% in DD-PBE0 and 18% in HISS (root mean squares). On average r²SCAN's were 7% lower, and HISS's 7% higher. The following tests are of the same methods in amorphous In–Ga–Zn oxides, and not in this film. Converged again in cells eight times as large, in r²SCAN at the lower cutoff, 61 barriers moved by 0.10 eV (root mean square; 12% of their mean), and most where the defect rearranges the film widely. Nine more had saddles whose filled level lay over r²SCAN's conduction edge or within 0.3 eV of it, and at least four of those ionised. Even with their electrons kept at the defect, the nine fell by 25% on average (17% in HSE06 at those structures), and two by over 75%. Nothing that this method gives for defects in this film has been checked against measurements. Against six measured amorphous oxides with Sn or Mg, HSE06's gaps were on average 31% too narrow, and HISS's and DD-PBE0's 12 and 15% off (root mean squares). What follows is of the same method in oxides of In, Ga and Zn alone. We found no measured barrier or rate that is known to be this defect's, so these values are unchecked. Models of films' anneals and transistors' drift that were built on like calculations have missed their tests against measurements."], "members": [{"member": "Sn:Zn = 1:1, in cells of 155 atoms, cooled at 30 K/ps", "note": "Over 21 of 24 sites, with a standard error of about 0.06.", "r²SCAN": 0.52, "HSE06": 0.54, "DD-PBE0": 0.55, "HISS": 0.6, "HSE06, relaxed": 0.54}, {"member": "In:Sn:Zn = 1:1:1, in cells of 150 atoms, cooled at 30 K/ps", "note": "Over 22 of 24 sites, with a standard error of about 0.07.", "r²SCAN": 0.57, "HSE06": 0.6, "DD-PBE0": 0.6, "HISS": 0.67, "HSE06, relaxed": 0.6}, {"member": "In:Sn:Zn = 4:1:1, in cells of 150 atoms, cooled at 30 K/ps", "note": "Over 24 of 24 sites, with a standard error of about 0.07.", "r²SCAN": 0.62, "HSE06": 0.64, "DD-PBE0": 0.64, "HISS": 0.69, "HSE06, relaxed": 0.63}, {"member": "In₂O₃, in cells of 150 atoms, cooled at 30 K/ps", "note": "Over 19 of 24 sites, with a standard error of about 0.07.", "r²SCAN": 0.59, "HSE06": 0.56, "DD-PBE0": 0.56, "HISS": 0.55, "HSE06, relaxed": 0.56}], "agreement": {"margin": 0.1, "all methods": {"on_each_member's_sign": {"agree": 4, "disagree": 0}, "on_each_pair's_order": {"agree": 0, "disagree": 0, "too_close_to_tell": 6}}, "HSE06 against r²SCAN": {"on_each_member's_sign": {"agree": 4, "disagree": 0}, "on_each_pair's_order": {"agree": 0, "disagree": 0, "too_close_to_tell": 6}, "mean_difference": 0.01, "mean_absolute_difference_as_percent_of_the_mean_size": 4.3, "mean_absolute_difference_in_changes_between_members_as_percent_of_their_mean_size": null}, "DD-PBE0 against r²SCAN": {"on_each_member's_sign": {"agree": 4, "disagree": 0}, "on_each_pair's_order": {"agree": 0, "disagree": 0, "too_close_to_tell": 6}, "mean_difference": 0.0125, "mean_absolute_difference_as_percent_of_the_mean_size": 4.8, "mean_absolute_difference_in_changes_between_members_as_percent_of_their_mean_size": null}, "HISS against r²SCAN": {"on_each_member's_sign": {"agree": 4, "disagree": 0}, "on_each_pair's_order": {"agree": 0, "disagree": 0, "too_close_to_tell": 6}, "mean_difference": 0.0525, "mean_absolute_difference_as_percent_of_the_mean_size": 12.6, "mean_absolute_difference_in_changes_between_members_as_percent_of_their_mean_size": null}, "HSE06, relaxed against r²SCAN": {"on_each_member's_sign": {"agree": 4, "disagree": 0}, "on_each_pair's_order": {"agree": 0, "disagree": 0, "too_close_to_tell": 6}, "mean_difference": 0.0075, "mean_absolute_difference_as_percent_of_the_mean_size": 3.9, "mean_absolute_difference_in_changes_between_members_as_percent_of_their_mean_size": null}}}, {"quantity": "the mean over sites of log10 of the rate per second of the lowest hop found at charge +2 (the vacancy moves), at 400 °C", "methods_and_checks": ["Plane-wave PAW DFT, in periodic amorphous cells of 52 to 72 metal atoms that a learned potential quenched and r²SCAN relaxed. r²SCAN found the structures, and the hybrids are single points there. DD-PBE0 has 1/ε∞ of exact exchange, and HISS is a double range-separated hybrid. \"HSE06, relaxed\" is no single point, but has each structure converged again in HSE06. At each charge DFT relaxed starting structures about the site, and for a full shell that stayed there a learned potential proposed more. The lowest form at the site was taken, which needn't be the lowest in the cell. Where hops were searched, it then settled, step by step, into any lower minimum that it reaches with its electrons kept, either over less than 0.2 eV or, if that minimum is no hop away, by a way no higher than its lowest hop. Values are for the settled form unless they say otherwise. A vacancy lies at that O site of the perfect film which is left over when all O are matched to those by the least movement, so it can move while trapped electrons stay on some of the same metals. An ionised one often settles at another site, and its main level then includes that move. Annealing, which wasn't done, would let an ionised one find lower sites and the glass close up further about it, and so raise its levels. Where no other start held two electrons, some moved metals or an O by 1 to 3 Å to make room for them, and how fast such a form arises is unknown. A hop moves an O or H by over 1.5 Å to another site, or changes what an H is bonded to. It keeps any trapped electrons at every minimum and saddle on its way, and in r²SCAN has a barrier back of at least 0.15 eV. Its barrier is r²SCAN's highest saddle over the start, with no zero-point energy or correction for images. Where it has several, those within 0.1 eV of that one were tested too, and some lower ones, as where its prefactor is large. Its rate adds the waiting time over any of them that lengthens the wait by a quarter or more in some method. An untested one may still be the slowest. A rate is along that one way, and counts no time in any minimum but the start. A hop's end may fall further. A single hop may be undone, so these aren't the activation energies of diffusion. A hop is a site's lowest of its sort in r²SCAN, even where the defect would sooner ionise. A site has no value where none of that sort was converged, and may have none where its search suggests a lower one, so those that have one needn't be typical. Nor has it one in a method in which the hop is shallow, with a filled level at its start or a counted saddle over the conduction edge or within 0.3 eV of it. Rates are from harmonic transition-state theory with quantum modes and no thermal expansion, times Skodje and Truhlar's tunnelling factor for a parabolic barrier. A prefactor is one saddle's rate divided by exp(−barrier/kT), so it includes the zero-point energy, which the barrier leaves out. Every method's rate has r²SCAN's prefactor, in which any other mode within 15 cm⁻¹ of zero counts as 15. Two sites of a cell that give the same values, as where they lead to one form, count once. The methods share their sites, so they can agree on a difference that is only the sites' scatter, and the margin is only about one standard error of a difference. A random sample of defects was repeated, across some tens of amorphous oxides of In or Sn with various other cations. Against the RPA at the same structures, 227 barriers differed by 14% of their mean in r²SCAN, 8% in HSE06, 7% in DD-PBE0 and 18% in HISS (root mean squares). On average r²SCAN's were 7% lower, and HISS's 7% higher. The following tests are of the same methods in amorphous In–Ga–Zn oxides, and not in this film. Converged again in cells eight times as large, in r²SCAN at the lower cutoff, 61 barriers moved by 0.10 eV (root mean square; 12% of their mean), and most where the defect rearranges the film widely. Nine more had saddles whose filled level lay over r²SCAN's conduction edge or within 0.3 eV of it, and at least four of those ionised. Even with their electrons kept at the defect, the nine fell by 25% on average (17% in HSE06 at those structures), and two by over 75%. Nothing that this method gives for defects in this film has been checked against measurements. Against six measured amorphous oxides with Sn or Mg, HSE06's gaps were on average 31% too narrow, and HISS's and DD-PBE0's 12 and 15% off (root mean squares). What follows is of the same method in oxides of In, Ga and Zn alone. We found no measured barrier or rate that is known to be this defect's, so these values are unchecked. Models of films' anneals and transistors' drift that were built on like calculations have missed their tests against measurements."], "members": [{"member": "Sn:Zn = 1:1, in cells of 155 atoms, cooled at 30 K/ps", "note": "Over 21 of 24 sites, with a standard error of about 0.48.", "r²SCAN": 9.2, "HSE06": 9.0, "DD-PBE0": 8.9, "HISS": 8.6, "HSE06, relaxed": 9.0}, {"member": "In:Sn:Zn = 1:1:1, in cells of 150 atoms, cooled at 30 K/ps", "note": "Over 22 of 24 sites, with a standard error of about 0.50.", "r²SCAN": 8.7, "HSE06": 8.5, "DD-PBE0": 8.5, "HISS": 8.1, "HSE06, relaxed": 8.5}, {"member": "In:Sn:Zn = 4:1:1, in cells of 150 atoms, cooled at 30 K/ps", "note": "Over 24 of 24 sites, with a standard error of about 0.52. At 1 of the 24 sites the hop is too fast for the theory in some method, and the mean takes its formula's rate all the same, up to kT/h.", "r²SCAN": 8.4, "HSE06": 8.3, "DD-PBE0": 8.3, "HISS": 7.7, "HSE06, relaxed": 8.3}, {"member": "In₂O₃, in cells of 150 atoms, cooled at 30 K/ps", "note": "Over 20 of 24 sites, with a standard error of about 0.55.", "r²SCAN": 8.0, "HSE06": 8.2, "DD-PBE0": 8.2, "HISS": 8.1, "HSE06, relaxed": 8.2}], "agreement": {"margin": 0.78, "all methods": {"on_each_member's_sign": {"agree": 4, "disagree": 0}, "on_each_pair's_order": {"agree": 0, "disagree": 0, "too_close_to_tell": 6}}, "HSE06 against r²SCAN": {"on_each_member's_sign": {"agree": 4, "disagree": 0}, "on_each_pair's_order": {"agree": 1, "disagree": 0, "too_close_to_tell": 5}, "mean_difference": -0.075, "mean_absolute_difference_as_percent_of_the_mean_size": 2.0, "mean_absolute_difference_in_changes_between_members_as_percent_of_their_mean_size": null}, "DD-PBE0 against r²SCAN": {"on_each_member's_sign": {"agree": 4, "disagree": 0}, "on_each_pair's_order": {"agree": 0, "disagree": 0, "too_close_to_tell": 6}, "mean_difference": -0.1, "mean_absolute_difference_as_percent_of_the_mean_size": 2.3, "mean_absolute_difference_in_changes_between_members_as_percent_of_their_mean_size": null}, "HISS against r²SCAN": {"on_each_member's_sign": {"agree": 4, "disagree": 0}, "on_each_pair's_order": {"agree": 1, "disagree": 0, "too_close_to_tell": 5}, "mean_difference": -0.45, "mean_absolute_difference_as_percent_of_the_mean_size": 5.8, "mean_absolute_difference_in_changes_between_members_as_percent_of_their_mean_size": null}, "HSE06, relaxed against r²SCAN": {"on_each_member's_sign": {"agree": 4, "disagree": 0}, "on_each_pair's_order": {"agree": 1, "disagree": 0, "too_close_to_tell": 5}, "mean_difference": -0.075, "mean_absolute_difference_as_percent_of_the_mean_size": 2.0, "mean_absolute_difference_in_changes_between_members_as_percent_of_their_mean_size": null}}}, {"quantity": "the mean over sites of the barrier of the lowest hop found at charge 0 (the vacancy moves), in eV", "methods_and_checks": ["Plane-wave PAW DFT, in periodic amorphous cells of 52 to 72 metal atoms that a learned potential quenched and r²SCAN relaxed. r²SCAN found the structures, and the hybrids are single points there. DD-PBE0 has 1/ε∞ of exact exchange, and HISS is a double range-separated hybrid. \"HSE06, relaxed\" is no single point, but has each structure converged again in HSE06. At each charge DFT relaxed starting structures about the site, and for a full shell that stayed there a learned potential proposed more. The lowest form at the site was taken, which needn't be the lowest in the cell. Where hops were searched, it then settled, step by step, into any lower minimum that it reaches with its electrons kept, either over less than 0.2 eV or, if that minimum is no hop away, by a way no higher than its lowest hop. Values are for the settled form unless they say otherwise. A vacancy lies at that O site of the perfect film which is left over when all O are matched to those by the least movement, so it can move while trapped electrons stay on some of the same metals. An ionised one often settles at another site, and its main level then includes that move. Annealing, which wasn't done, would let an ionised one find lower sites and the glass close up further about it, and so raise its levels. Where no other start held two electrons, some moved metals or an O by 1 to 3 Å to make room for them, and how fast such a form arises is unknown. A hop moves an O or H by over 1.5 Å to another site, or changes what an H is bonded to. It keeps any trapped electrons at every minimum and saddle on its way, and in r²SCAN has a barrier back of at least 0.15 eV. Its barrier is r²SCAN's highest saddle over the start, with no zero-point energy or correction for images. Where it has several, those within 0.1 eV of that one were tested too, and some lower ones, as where its prefactor is large. Its rate adds the waiting time over any of them that lengthens the wait by a quarter or more in some method. An untested one may still be the slowest. A rate is along that one way, and counts no time in any minimum but the start. A hop's end may fall further. A single hop may be undone, so these aren't the activation energies of diffusion. A hop is a site's lowest of its sort in r²SCAN, even where the defect would sooner ionise. A site has no value where none of that sort was converged, and may have none where its search suggests a lower one, so those that have one needn't be typical. Nor has it one in a method in which the hop is shallow, with a filled level at its start or a counted saddle over the conduction edge or within 0.3 eV of it. Two sites of a cell that give the same values, as where they lead to one form, count once. The methods share their sites, so they can agree on a difference that is only the sites' scatter, and the margin is only about one standard error of a difference. A random sample of defects was repeated, across some tens of amorphous oxides of In or Sn with various other cations. Against the RPA at the same structures, 227 barriers differed by 14% of their mean in r²SCAN, 8% in HSE06, 7% in DD-PBE0 and 18% in HISS (root mean squares). On average r²SCAN's were 7% lower, and HISS's 7% higher. The following tests are of the same methods in amorphous In–Ga–Zn oxides, and not in this film. Converged again in cells eight times as large, in r²SCAN at the lower cutoff, 61 barriers moved by 0.10 eV (root mean square; 12% of their mean), and most where the defect rearranges the film widely. Nine more had saddles whose filled level lay over r²SCAN's conduction edge or within 0.3 eV of it, and at least four of those ionised. Even with their electrons kept at the defect, the nine fell by 25% on average (17% in HSE06 at those structures), and two by over 75%. Nothing that this method gives for defects in this film has been checked against measurements. Against six measured amorphous oxides with Sn or Mg, HSE06's gaps were on average 31% too narrow, and HISS's and DD-PBE0's 12 and 15% off (root mean squares). What follows is of the same method in oxides of In, Ga and Zn alone. We found no measured barrier or rate that is known to be this defect's, so these values are unchecked. Models of films' anneals and transistors' drift that were built on like calculations have missed their tests against measurements."], "members": [{"member": "Sn:Zn = 1:1, in cells of 155 atoms, cooled at 30 K/ps", "note": "Over 18 of 24 sites, with a standard error of about 0.13. In r²SCAN the defect would probably ionise first at 15 of them, and the hop is shallow at 12 of them, where a larger cell would probably lower its barrier.", "DD-PBE0": 1.63}, {"member": "In:Sn:Zn = 1:1:1, in cells of 150 atoms, cooled at 30 K/ps", "note": "Over 9 of 24 sites, with a standard error of about 0.26. In r²SCAN the defect would probably ionise first at 9 of them, and the hop is shallow at 6 of them, where a larger cell would probably lower its barrier.", "DD-PBE0": 1.57, "HISS": 1.81}, {"member": "In:Sn:Zn = 4:1:1, in cells of 150 atoms, cooled at 30 K/ps", "note": "Over 5 of 24 sites, with a standard error of about 0.30. In r²SCAN the defect would probably ionise first at 4 of them, and the hop is shallow at 5 of them, where a larger cell would probably lower its barrier.", "DD-PBE0": 1.86, "HISS": 2.14}], "agreement": {"margin": 0.43, "HISS against DD-PBE0": {"on_each_member's_sign": {"agree": 2, "disagree": 0}, "on_each_pair's_order": {"agree": 0, "disagree": 0, "too_close_to_tell": 1}, "mean_difference": 0.26, "mean_absolute_difference_as_percent_of_the_mean_size": 15.2, "mean_absolute_difference_in_changes_between_members_as_percent_of_their_mean_size": null}}}, {"quantity": "the mean over sites of log10 of the rate per second of the lowest hop found at charge 0 (the vacancy moves), at 400 °C", "methods_and_checks": ["Plane-wave PAW DFT, in periodic amorphous cells of 52 to 72 metal atoms that a learned potential quenched and r²SCAN relaxed. r²SCAN found the structures, and the hybrids are single points there. DD-PBE0 has 1/ε∞ of exact exchange, and HISS is a double range-separated hybrid. \"HSE06, relaxed\" is no single point, but has each structure converged again in HSE06. At each charge DFT relaxed starting structures about the site, and for a full shell that stayed there a learned potential proposed more. The lowest form at the site was taken, which needn't be the lowest in the cell. Where hops were searched, it then settled, step by step, into any lower minimum that it reaches with its electrons kept, either over less than 0.2 eV or, if that minimum is no hop away, by a way no higher than its lowest hop. Values are for the settled form unless they say otherwise. A vacancy lies at that O site of the perfect film which is left over when all O are matched to those by the least movement, so it can move while trapped electrons stay on some of the same metals. An ionised one often settles at another site, and its main level then includes that move. Annealing, which wasn't done, would let an ionised one find lower sites and the glass close up further about it, and so raise its levels. Where no other start held two electrons, some moved metals or an O by 1 to 3 Å to make room for them, and how fast such a form arises is unknown. A hop moves an O or H by over 1.5 Å to another site, or changes what an H is bonded to. It keeps any trapped electrons at every minimum and saddle on its way, and in r²SCAN has a barrier back of at least 0.15 eV. Its barrier is r²SCAN's highest saddle over the start, with no zero-point energy or correction for images. Where it has several, those within 0.1 eV of that one were tested too, and some lower ones, as where its prefactor is large. Its rate adds the waiting time over any of them that lengthens the wait by a quarter or more in some method. An untested one may still be the slowest. A rate is along that one way, and counts no time in any minimum but the start. A hop's end may fall further. A single hop may be undone, so these aren't the activation energies of diffusion. A hop is a site's lowest of its sort in r²SCAN, even where the defect would sooner ionise. A site has no value where none of that sort was converged, and may have none where its search suggests a lower one, so those that have one needn't be typical. Nor has it one in a method in which the hop is shallow, with a filled level at its start or a counted saddle over the conduction edge or within 0.3 eV of it. Rates are from harmonic transition-state theory with quantum modes and no thermal expansion, times Skodje and Truhlar's tunnelling factor for a parabolic barrier. A prefactor is one saddle's rate divided by exp(−barrier/kT), so it includes the zero-point energy, which the barrier leaves out. Every method's rate has r²SCAN's prefactor, in which any other mode within 15 cm⁻¹ of zero counts as 15. Two sites of a cell that give the same values, as where they lead to one form, count once. The methods share their sites, so they can agree on a difference that is only the sites' scatter, and the margin is only about one standard error of a difference. A random sample of defects was repeated, across some tens of amorphous oxides of In or Sn with various other cations. Against the RPA at the same structures, 227 barriers differed by 14% of their mean in r²SCAN, 8% in HSE06, 7% in DD-PBE0 and 18% in HISS (root mean squares). On average r²SCAN's were 7% lower, and HISS's 7% higher. The following tests are of the same methods in amorphous In–Ga–Zn oxides, and not in this film. Converged again in cells eight times as large, in r²SCAN at the lower cutoff, 61 barriers moved by 0.10 eV (root mean square; 12% of their mean), and most where the defect rearranges the film widely. Nine more had saddles whose filled level lay over r²SCAN's conduction edge or within 0.3 eV of it, and at least four of those ionised. Even with their electrons kept at the defect, the nine fell by 25% on average (17% in HSE06 at those structures), and two by over 75%. Nothing that this method gives for defects in this film has been checked against measurements. Against six measured amorphous oxides with Sn or Mg, HSE06's gaps were on average 31% too narrow, and HISS's and DD-PBE0's 12 and 15% off (root mean squares). What follows is of the same method in oxides of In, Ga and Zn alone. We found no measured barrier or rate that is known to be this defect's, so these values are unchecked. Models of films' anneals and transistors' drift that were built on like calculations have missed their tests against measurements."], "members": [{"member": "Sn:Zn = 1:1, in cells of 155 atoms, cooled at 30 K/ps", "note": "Over 18 of 24 sites, with a standard error of about 0.99. In r²SCAN the defect would probably ionise first at 15 of them, and the hop is shallow at 12 of them, where a larger cell would probably lower its barrier.", "DD-PBE0": 1.5}, {"member": "In:Sn:Zn = 1:1:1, in cells of 150 atoms, cooled at 30 K/ps", "note": "Over 9 of 24 sites, with a standard error of about 1.77. In r²SCAN the defect would probably ionise first at 9 of them, and the hop is shallow at 6 of them, where a larger cell would probably lower its barrier.", "DD-PBE0": 2.1, "HISS": 0.3}, {"member": "In:Sn:Zn = 4:1:1, in cells of 150 atoms, cooled at 30 K/ps", "note": "Over 5 of 24 sites, with a standard error of about 2.50. In r²SCAN the defect would probably ionise first at 4 of them, and the hop is shallow at 5 of them, where a larger cell would probably lower its barrier.", "DD-PBE0": 0.1, "HISS": -2.0}], "agreement": {"margin": 3.54, "HISS against DD-PBE0": {"on_each_member's_sign": {"agree": 0, "disagree": 0, "too_close_to_tell": 2}, "on_each_pair's_order": {"agree": 0, "disagree": 0, "too_close_to_tell": 1}, "mean_difference": -1.95, "mean_absolute_difference_as_percent_of_the_mean_size": null, "mean_absolute_difference_in_changes_between_members_as_percent_of_their_mean_size": null}}}]}